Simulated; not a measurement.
{"formula": "Rb3KU2Te6", "space_group": "C2/m", "property": "band gap", "method": {"name": "HSE06, without phonons or spin–orbit coupling", "program": "dft", "known_error": "We have no test on such magnets, and in our tests on four magnetic dioxides of actinides HSE06 missed the measured gap by 0.3 eV on average."}, "notes": ["Spin–orbit coupling, which is left out, splits the 5f bands of uranium, and may change this gap markedly.", "HSE06 with spin–orbit coupling isn't set up here for magnets.", "Coordinates of k are in the reciprocal axes of the conventional cell.", "The remaining notes are on the crystal's structure and ground state.", "A partly filled 5f shell has several states in r²SCAN, and a calculation can end in one that is up to 0.1 eV per atom above the lowest, with another gap and another ranking of the magnetic orders.", "The ground state's moments on uranium are the spins alone, without the orbital moments that spin–orbit coupling brings. The real moments on uranium, and their order, may be quite different, or they may vanish.", "Spin–orbit coupling, which is left out, splits the 5f bands of uranium, and may change the band gap markedly.", "r²SCAN+rVV10 can choose the wrong magnetic order, or give one to a crystal that really has none."], "values": {"band_gap_eV": 1.63, "gap_type": "indirect", "valence_top_at": "Γ", "conduction_bottom_at": "zone-boundary point k = (0.5, 0.5, −0.5)", "least_direct_gap_eV": 1.81, "least_direct_gap_at": "Γ", "band_gap_with_spin_orbit_eV": null}, "structure": {"cell": {"a": 21.328, "b": 4.642, "c": 10.07, "beta": 106.79}, "sites": [["Rb", "2a", 0, 0, 0], ["Rb", "4i", 0.3454, 0, 0.6653], ["K", "2c", 0, 0, 0.5], ["U", "4i", 0.3319, 0, 0.1683], ["Te", "4i", 0.1727, 0, 0.6318], ["Te", "4i", 0.1791, 0, 0.0551], ["Te", "4i", 0.4746, 0, 0.2406]], "relaxed_in": "r²SCAN+rVV10", "starting_structure": "a calculated one from the Alexandria database"}, "ground_state": {"method": "r²SCAN+rVV10", "program": "dft", "energy_above_hull_meV_per_atom": 17, "band_gap_eV": 0.51, "magnetic_order": "antiferromagnetic"}, "run_times": {"this_property": ["HSE06 single point with band energies, 2 runs (12 atoms, 15 k-points, bands at 5 k-points, spin-polarised): 16 min each on 16 vCPUs (Intel Xeon).", "PBEsol+U single point, 2 runs (12 atoms, 10 k-points, spin-polarised): 39 s to 8.4 min each on 4 vCPUs (Intel Xeon).", "PBEsol+U search for the lowest filling of the orbitals (12 atoms, 10 k-points, spin-polarised, light settings): 11 min on 4 vCPUs (Intel Xeon).", "Together these used 9.8 vCPU-hours."]}}